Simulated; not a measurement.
{"formula": "Nd7S6Cl9", "space_group": "P2/c", "property": "band gap", "method": {"name": "HSE06, without phonons or spin–orbit coupling", "program": "our DFT code", "known_error": "In our tests on six semiconductors with 4f electrons in the core, HSE06's gap was narrower than the measured one, mostly an edge of absorption, by 0.35 eV on average and by up to 0.6."}, "notes": ["HSE06's band edges were sought on its k-mesh, at points where the ground state's bands lie at or near their edges, and where its own levels pointed to a narrower gap. So a place that symmetry doesn't fix is usually taken from those bands, and is only rough.", "Real 4f levels can lie within the gap, and absorb light below it.", "Coordinates of k are in the reciprocal axes of the conventional cell.", "The remaining notes are on the crystal's structure and ground state.", "Nd is calculated as trivalent, with its 4f electrons held in the core, so their moment and levels are left out. Its PAW file is pslibrary's, regenerated with an added f projector that was set by agreement with VASP."], "structure": {"cell": {"a": 24.327, "b": 6.672, "c": 6.964, "beta": 97.73}, "sites": [["Nd", "2e", 0, 0.2134, 0.25], ["Nd", "4g", 0.1434, 0.1959, 0.8785], ["Nd", "4g", 0.2849, 0.1961, 0.3632], ["Nd", "4g", 0.4231, 0.2186, 0.0082], ["S", "4g", 0.0715, 0.0384, 0.5752], ["S", "4g", 0.2175, 0.0556, 0.6191], ["S", "4g", 0.361, 0.0551, 0.6883], ["Cl", "2f", 0.5, 0.944, 0.25], ["Cl", "4g", 0.0598, 0.4561, 0.9424], ["Cl", "4g", 0.1895, 0.4336, 0.2318], ["Cl", "4g", 0.3207, 0.4185, 0.0345], ["Cl", "4g", 0.4442, 0.3851, 0.3864]], "relaxed_in": "r²SCAN+rVV10", "starting_structure": "a measured one from the Crystallography Open Database"}, "values": {"band_gap_eV": 2.98, "gap_type": "indirect, but nearly direct", "valence_top_at": "zone-boundary point k = (0, 0.5, 0)", "conduction_bottom_at": "near k = (0.21, 0.5, −0.18)", "least_direct_gap_eV": 2.99, "least_direct_gap_at": "zone-boundary point k = (0, 0.5, 0)"}, "ground_state": {"method": "r²SCAN+rVV10", "program": "our DFT code", "energy_above_hull_meV_per_atom": 27, "band_gap_eV": 2.41, "magnetic_order_without_4f_moments": "none"}, "notes_on_the_results": {"notes": ["At their nearest, the two edges' k-points lie 0.16 Å⁻¹ apart."]}, "run_times": {"this_property": ["Our DFT code, HSE06 single point with band energies (44 atoms, 9 k-points, bands at 8 k-points): 10 min on 32 vCPUs (AMD EPYC)."]}}